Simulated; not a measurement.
{"film": "amorphous In–Sn–Zn oxide (In:Sn:Zn = 4:1:1)", "defect": "one H in an oxygen vacancy", "series": "Single H atoms in oxygen vacancies in amorphous In–Sn–Zn oxide (In:Sn:Zn = 4:1:1), from site to site", "method": "Plane-wave PAW DFT in our DFT code, at the one k-point (¼, ¼, ¼) and at the film's own fixed lattice. r²SCAN found the structures, with the middle of a smooth cutoff at 330 eV in the searches and then at 540 eV. HSE06, DD-PBE0 and HISS are single points at those structures, at 510 eV. DD-PBE0 has 1/ε∞ = 0.248 of exact exchange, by the film's calculated ε∞, and HISS is a double range-separated hybrid. An even number of electrons was relaxed without spin, and then tested for a lower magnetic state in r²SCAN, but in the hybrids only at saddles with a narrow gap. \"HSE06, relaxed\" is no single point, but has each structure converged again in HSE06. At each charge DFT relaxed starting structures about the site, and for a full shell that stayed there a learned potential proposed more. The lowest form at the site was taken, which needn't be the lowest in the cell. Where hops were searched, it then settled, step by step, into any lower minimum that it reaches with its electrons kept, either over less than 0.2 eV or, if that minimum is no hop away, by a way no higher than its lowest hop. Values are for the settled form unless they say otherwise. Only forms with the H on metal were searched, and a hydroxyl beside trapped electrons may lie lower, as one did by 1.1 eV in r²SCAN in a cell of amorphous SnO₂. Further electrons count as the defect's if a metal within 4.2 Å of the H has a good share of them, so their trap may be a new bond beside it. Some starts at −1 moved metals, an O or the H by 1 to 3 Å to make room for one, and how fast such a form arises is unknown. The learned potential followed up only the first round of those starts, and only where that gave a new or lower form. A formation energy has the Fermi level at the conduction edge, counts O from ½O₂ and H from ½H₂ at rest, and has Kumagai and Oba's correction for a charge's images. A level (q/q′) is the Fermi level at which those charges tie. Levels are counted from the same method's conduction edge in the perfect cell, with its atoms at rest, so a negative one is in the gap and a positive one in the band. That edge is at Γ, from a 2×2×2 mesh. Electrons that spread over more than a quarter of the atoms are the band's, and give no value. Atoms' shares and charges, lengths and harmonic wavenumbers are r²SCAN's. A free energy adds the ideal gas and three modes for each atom that comes or goes, and no other change in the film's vibrations or edges. To see whether the glass itself had relaxed, each full shell's form was undone, with any missing O put back in the best of up to 25 holes. A form one hop away wasn't, and may include such a gain. It's the end of one of the lowest few hops, and others may end lower. A metal counts as bonded to O and to H within 2.65 and 2.45 Å for In, 2.6 and 2.35 Å for Sn and 2.5 and 2.25 Å for Zn. A bond to O is broken or made if it passes that by 0.15 Å on both sides. Coordinates are in Å from the O, the vacant site, the H or the middle of two H.", "film's_making": "The film is modelled by 6 cubic and periodic cells of 150 atoms, with no surface and no hydrogen of their own. They're fully oxidised (In at +3, Sn at +4, Zn at +2), so no cation dopes them, and they have no carriers. A learned potential cooled each from a melt, at 30 K/ps from 1,900 to 700 K, at no pressure. Its cations began mixed at random, and cells so small can't show whether they would separate. r²SCAN relaxed the cells to zero pressure, though a cube keeps a shear stress, mostly of 1 to 2 GPa, and aged them: it put a vacancy (neutral, and +2) or a proton at each O, or a hydride beside each metal atom, relaxed, undid that and relaxed again, and kept forms that were over 0.04 eV lower with no O–O or metal–metal bond. A wider search can still find lower ones. A sputtered or ALD film isn't made so, and its structure may differ.", "known_errors": "A random sample of defects was repeated, across some tens of amorphous oxides of In or Sn with various other cations. At the same structures, 34 r²SCAN levels differed in VASP by 0.03 eV, and 70 formation energies by 0.05 (root mean squares; 2 and 4% of the gap). From each method's conduction edge, 136 levels lay on average 0.53 eV higher in r²SCAN than in the RPA with G₀W₀'s edge, and 0.38 higher in HSE06 (20 and 14% of G₀W₀'s gap). DD-PBE0's and HISS's differed from the RPA's by 2 and 4% of it (root mean squares), though their gaps are 19 and 23% wider. None of those was a one-electron level, or that of a hydroxyl's own search. The following tests are of the same methods in amorphous In–Ga–Zn oxides, and not in this film. At 34 sites r²SCAN's search was repeated with twice the effort and another seed. Of their 60 forms, 49 kept their energy within 0.05 eV. Seven came out lower, by up to 0.4 eV (about 30% of r²SCAN's gap), and four higher, by up to 0.75. Forms in five compositions were relaxed again in cells eight times as large, in r²SCAN at the lower cutoff and with no new search. Some bare vacancies then gave their electrons to the band, and fell by 0.4 to 1.5 eV (30% of r²SCAN's gap or more), so the small cell can hold forms that a film wouldn't. They were all three neutral ones whose filled level lay within 0.3 eV of the conduction edge, three of 13 from there to 0.7, and seven of nine at +1 within 0.6, but none of 13 deeper forms. With electrons kept at the defect, 39 levels moved by 0.05 eV (root mean square; 4% of that gap), and 81 formation energies by 0.06, but 20 others, in which more than five atoms move over 0.5 Å, by 0.18 (15%). Those tests were made before starts that rearrange the film were added at −1. With about twice the starts, that form's energy then stayed within 0.05 eV at 11 of 16 sites, fell at two, by up to 0.7 eV (about half of r²SCAN's gap), and rose at three, by up to 0.5. In cells eight times as large, 20 forms with two electrons trapped beside one H were relaxed again too. Five of the nine whose filled level lay over r²SCAN's conduction edge or within 0.3 eV of it gave them to the band, but none of 11 deeper ones. With their electrons kept, their levels moved by 0.05 eV (root mean square; 3% of r²SCAN's gap).", "lab_check": "Nothing that this method gives for defects in this film has been checked against measurements. Against six measured amorphous oxides with Sn or Mg, HSE06's gaps were on average 31% too narrow, and HISS's and DD-PBE0's 12 and 15% off (root mean squares). What follows is of the same method in oxides of In, Ga and Zn alone. We found no measured thermodynamic level or formation energy of this defect in an amorphous film, so those and their trends with composition are unchecked. In crystalline ZnO, r²SCAN makes H on an O site a shallow donor, as is observed. Five of hydrogen's harmonic wavenumbers in crystalline ZnO and In₂O₃ were 5.3% from measured ones in r²SCAN (root mean square, with the stretches' anharmonicity taken out), which just misses our bar of 5%. This defect's two were 8% low and 5% high. HSE06's gap of amorphous InGaZnO₄ is 21% under measured ones, and DD-PBE0's and HISS's are 8 to 9% over.", "cell": {"atoms": "In40 Sn10 Zn10 O90", "side_Å": 12.47, "film's_density_g/cm³": 6.72}, "site": "cell 2, site 140 (In2SnZn), an O that was chosen at random, apart from its cell's others", "that_O_in_the_perfect_film": {"its_metals_(and_how_many_O_each_has)": "Zn at 2.06 Å (4 O), Sn at 2.07 Å (6 O), In at 2.31 Å (6 O), In at 2.48 Å (6 O)", "Bader_charge_e": -1.28, "electron's_potential_energy_over_the_mean_at_O_eV": -0.12, "atoms_within_3.5_Å_xyz": "O 0.00 0.00 0.00; Zn -0.13 1.51 -1.40; Sn -0.79 0.60 1.81; In -0.95 -1.80 -1.09; In 2.30 -0.92 0.15; O -1.22 2.32 0.85; O 1.27 -2.26 -1.02; O 1.70 2.19 -1.23; O 0.94 1.40 2.59; O -2.50 -0.49 -1.81; O 1.82 -1.55 2.11; O -1.07 -1.17 2.77; O -3.01 0.50 1.35; O -0.04 -1.38 -3.10; O -2.62 -2.22 0.33"}, "cell's_gap_eV": {"r²SCAN": 0.93, "HSE06": 1.94, "DD-PBE0": 2.61, "HISS": 2.82, "HSE06, relaxed": 2.02}, "calculated_static_permittivity_in_the_correction": 15.4, "charges": [{"charge": "+1", "starting_structures": "28", "hydrogen_is": "H on metal", "hydrogen": [{"nearest_O_Å": 2.639, "its_metals": "Sn at 1.77 Å (5 O), In at 2.42 Å (5 O)", "Bader_charge_e": -0.42}], "from_the_chosen_site_Å": 0.46, "film's_change": {"furthest_move": "In by 0.82 Å", "move_over_0.5_Å": "1 In", "bonds_broken": "2 In–O", "bonds_made": "2 In–O"}, "atoms_within_3.5_Å_xyz": "H 0.00 0.00 0.00; Sn -0.56 0.78 1.49; In -0.81 -1.66 -1.57; O 1.41 -1.82 -1.29; O -0.98 2.45 0.38; O -0.89 -1.00 2.46; O 1.28 1.61 2.08; Zn 0.16 2.02 -2.11; O -2.19 -0.12 -2.01; In 2.87 -0.88 -0.13; O 2.06 -1.36 1.75; O -2.81 0.68 1.00; O -2.39 -2.09 -0.07; O 1.91 2.25 -1.47; O 0.09 -3.27 0.60", "H's_wavenumbers_cm⁻¹": [1643, 705, 628], "formation_energy_eV": {"r²SCAN": 2.71, "HSE06": 2.63, "DD-PBE0": 2.93, "HISS": 3.17, "HSE06, relaxed": 2.67}, "of_which_the_images'_correction_in_r²SCAN_eV": 0.07, "a_lower_form_one_hop_away": {"hop": "from H on metal to a hydroxyl", "barrier_in_r²SCAN_eV": 0.76, "formation_energy_eV": {"r²SCAN": 2.07, "HSE06": 1.94, "DD-PBE0": 2.26, "HISS": 2.73, "HSE06, relaxed": 1.95}}, "to_add_for_a_free_energy_eV": {"for its O, against 0.2 bar of O₂": {"100 °C": -0.38}, "for its H, against 0.05 bar of H₂": {"100 °C": 0.3, "250 °C": 0.42}, "note": "Those two gases can't be in equilibrium together. In H₂, water sets a far lower potential for O, which wasn't calculated."}}, {"charge": "0", "starting_structures": "5, of which 5 gave electrons to the conduction band", "no_form": "r²SCAN found none here, and the hybrids weren't tried."}, {"charge": "−1", "starting_structures": "81, of which 62 gave electrons to the conduction band and 4 trapped their charge elsewhere in the film", "hydrogen_is": "H on metal", "hydrogen": [{"nearest_O_Å": 2.688, "its_metals": "Zn at 1.65 Å (3 O), In at 2.05 Å (5 O)", "Bader_charge_e": -0.47}], "trapped_electrons": {"of_the_highest_filled_level": "Sn with 4 O has 25% (and gains 0.86 e)"}, "from_the_chosen_site_Å": 1.1, "film's_change": {"furthest_move": "O by 0.48 Å", "bonds_made": "1 In–O"}, "atoms_within_3.5_Å_xyz": "H 0.00 0.00 0.00; Zn 0.42 1.44 -0.68; In -0.54 -1.94 -0.37; O -2.31 -0.82 -1.09; Sn 0.02 0.45 2.75; O 1.71 -2.23 -0.06; O 0.47 -1.57 -2.29; O -0.52 1.42 -2.38; O -0.63 2.17 1.76; O 2.26 2.01 -0.31; Zn -2.35 1.14 -1.78; O -2.00 -2.32 1.22; O -2.59 0.37 2.21; In 3.05 -1.21 1.14", "H's_wavenumbers_cm⁻¹": [1441, 771, 610], "trapped_electrons'_Kohn–Sham_level_eV": {"r²SCAN": 0.48, "HSE06": 0.15, "DD-PBE0": -0.45, "HISS": -0.16, "HSE06, relaxed": -0.32}, "formation_energy_eV": {"r²SCAN": 4.99, "HSE06": 4.68, "DD-PBE0": 4.42, "HISS": 4.74, "HSE06, relaxed": 4.54}, "of_which_the_images'_correction_in_r²SCAN_eV": 0.07, "to_add_for_a_free_energy_eV": {"for its O, against 0.2 bar of O₂": {"100 °C": -0.38}, "for its H, against 0.05 bar of H₂": {"100 °C": 0.29}, "note": "Those two gases can't be in equilibrium together. In H₂, water sets a far lower potential for O, which wasn't calculated."}}], "level_(+1/−1)_from_the_conduction_edge_eV": {"r²SCAN": 1.14, "HSE06": 1.03, "DD-PBE0": 0.74, "HISS": 0.79, "HSE06, relaxed": 0.93}, "that_level_with_the_lower_forms_one_hop_away_eV": {"r²SCAN": 1.46, "HSE06": 1.37, "DD-PBE0": 1.08, "HISS": 1.0, "HSE06, relaxed": 1.29}, "stable_charge_at_the_conduction_edge,_before_any_hop": {"r²SCAN": "+1", "HSE06": "+1", "DD-PBE0": "+1", "HISS": "+1", "HSE06, relaxed": "+1"}, "those_methods_agree_on_it": true, "formation_energy_of_this_site's_vacancy_with_no_H,_before_any_settling_elsewhere,_by_charge_eV": {"+2": {"r²SCAN": 2.68, "HSE06": 2.76, "DD-PBE0": 3.36, "HISS": 3.8, "HSE06, relaxed": 2.82}, "0": {"r²SCAN": 3.54, "HSE06": 3.31, "DD-PBE0": 3.33, "HISS": 3.74, "HSE06, relaxed": 3.3}}, "energy_of_filling_it_from_H₂,_for_each_H,_with_electrons_at_the_conduction_edge_eV": {"from charge 0 to +1": {"r²SCAN": -0.83, "HSE06": -0.68, "DD-PBE0": -0.4, "HISS": -0.57, "HSE06, relaxed": -0.63}, "from charge +2 to +1": {"r²SCAN": 0.04, "HSE06": -0.13, "DD-PBE0": -0.43, "HISS": -0.63, "HSE06, relaxed": -0.16}}, "notes": ["At charge −1, in r²SCAN, HSE06 and HISS, the highest filled level lies over the conduction edge or within 0.3 eV of it, so in a larger cell the band may take its electrons."], "note_on_the_runs": "A run of rough relaxations has up to four, with the time of all and the steps of the longest.", "run_times": ["rough r²SCAN relaxations of a search, in our DFT code, 37 runs (150 atoms): 57 to 1,272 s each on 4 vCPUs (AMD EPYC, AMD EPYC 9755, Intel Xeon).", "relaxations with a learned potential, and not DFT, 2 runs (150 atoms): 5 to 6 s each on one shared H100.", "r²SCAN relaxation and single point, in our DFT code, 4 runs (150 atoms): 193 to 397 s each on 8 vCPUs (AMD EPYC 9755, Intel Xeon).", "single points in HSE06, DD-PBE0, HISS, with the search for lower states, in our DFT code, 3 runs (150 atoms): 38 to 39 s each on one H100.", "HSE06 relaxation and single point, in our DFT code, 3 runs (150 atoms): 21 to 32 s each on one H100.", "r²SCAN force constants by finite differences, in our DFT code, 3 runs (150 atoms): 202 to 238 s each on 8 vCPUs (AMD EPYC 9755).", "the molecule O₂ in each method, in our DFT code (2 atoms): 44 s on one H200.", "the molecule H₂ in each method, in our DFT code (2 atoms): 56 s on one H200.", "single points in r²SCAN, HSE06, DD-PBE0, HISS, with the search for lower states, in our DFT code (150 atoms): 122 s on one H100.", "single points in HSE06, with the search for lower states, in our DFT code (150 atoms): 40 s on one H100."]}